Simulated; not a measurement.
{"material": "amorphous Si₁O₁.₄₅N₀.₃₆ on SiGe", "family": "amorphous insulators on silicon, germanium and other cubic channels", "design": {"channel": "SiGe", "host": "Si", "guest": "Si", "share": 0.3, "nitrogen": 0.2}, "what": "one periodic stack of amorphous Si₁O₁.₄₅N₀.₃₆ and SiGe(001), with two interfaces", "formula": "Ge44N20O84Si93", "method": "A stack is periodic, with two abrupt interfaces on SiGe(001), and has no native oxide, interlayer, hydrogen or fixed charge. The insulator has just enough extra anions to take the electrons of the faces' cut bonds. The channel is an unstrained, ordered cell of eight atoms, and not a random alloy. The insulator was melted and quenched between the faces by the learned potential PET-MAD, with every mass set to 25 u, under restraints that keep the channel whole, its back bonds free of anions, the anions apart and the film unpolarised. Then r²SCAN relaxed it for up to about eight steps at one k-point, with the channel's inner planes held, and lined up the two sides by the potentials at their atoms. The insulator's edges are medians over 6 cells of the glass alone, which PET-MAD quenched and r²SCAN relaxed. They are from PBE0 with 1/ε∞ of exact exchange, in one snapshot of PET-MAD's zero-point and 300 K vibrations. The channel's edges are HSE06's at r²SCAN's lattice, with the valence edge raised as spin–orbit coupling raises r²SCAN's. The code is our DFT code, but for the channel's lattice and spin–orbit shift and the glass's ε∞, which are VASP's.", "check_against_measurements": {"summary": "This method failed its check, against internal photoemission from one group on 12 channels and photoemission from seven groups on silicon. Between channels, a change in the insulator's conduction edge over the channel's valence edge was 0.68 eV off (root mean square), where 0.5 was allowed and predicting no change gives 0.70. A change of insulator was 0.69 eV off for electrons, against 0.64, and 0.87 for holes, against 0.92. Without silica, both were about twice as far off as predicting no change. Against internal photoemission, the conduction edges of insulators other than silica lay 0.5 eV too low on silicon, on average, and 0.5 eV too high on germanium. Barriers for holes were 0.7 eV too high on average, and Al₂O₃'s and HfO₂'s on silicon 0.9 to 2.3 eV too high. Nine of the alloy channels weren't compared, SiGe among them. The channel's gap, which the barrier for electrons subtracts, is unchecked, as are the density, the permittivity and the bonds.", "properties": {}}, "caveats": ["The potential feels no long-range field, and it sets where the ions near the interface end up, and so the interface's dipole. Melting eight pairs again in r²SCAN moved their mean barriers by up to 0.7 eV, and the standard errors leave that out.", "A stack has a gap if r²SCAN gives it over 0.3 eV at its one k-point. The others are averaged in, and the mean is unsound if they are the majority.", "By our own rule, a cell is partly crystallised if its cations' strongest Bragg peak is over half a perfect crystal's. Glassy ones have 0.15 to 0.4 of it, and some lie between.", "The hybrid's gaps of these glasses can miss those of real films by about 2 eV either way. Silica's is 9.9 eV against a measured 8.9 (Afanas'ev and Stesmans, 2000)."], "this_stack": {"electron_barrier_ev": 2.69, "hole_barrier_ev": 3.83, "r2scan_gap_at_one_k_point_ev": 0.961}, "mean_of_all_stacks": {"electron_barrier_ev": null, "hole_barrier_ev": null, "percent_with_a_gap": 40.0}, "partly_crystallised": false, "strongest_bragg_peak_of_the_cations": 0.237, "mean_atom_of_the_channel_faces": {"bonds_to_insulator_anions": 2.062, "bonds_to_insulator_cations": 0.062, "bonds_along_the_face": 0.0, "share_with_under_four_bonds": 0.0}, "largest_force_left_ev_angstrom": 0.144, "quench_ps": 13.8, "structure_from_learned_potential": {"lattice_angstrom": [[11.106, 0.0, 0.0], [0.0, 11.106, 0.0], [0.0, 0.0, 33.43]], "sites_fractional": [["Si", 0.9898, 0.9728, 0.4171], ["Ge", 0.2679, 0.2549, 0.4121], ["Si", 0.9474, 0.4528, 0.4183], ["Ge", 0.3164, 0.8078, 0.4125], ["Si", 0.5189, 0.0233, 0.4082], ["Ge", 0.7371, 0.2364, 0.407], ["Si", 0.4796, 0.4583, 0.4204], ["Ge", 0.7519, 0.7906, 0.4223], ["Si", 0.1114, 0.3734, 0.3778], ["Ge", 0.3849, 0.1311, 0.3678], ["Si", 0.135, 0.8779, 0.3755], ["Ge", 0.3971, 0.6251, 0.3784], ["Si", 0.6124, 0.3747, 0.3719], ["Ge", 0.8882, 0.1158, 0.374], ["Si", 0.6244, 0.8823, 0.371], ["Ge", 0.8676, 0.6209, 0.3806], ["Si", 0.0051, 0.249, 0.3328], ["Ge", 0.2473, 0.0035, 0.3315], ["Si", 0.0041, 0.7459, 0.3362], ["Ge", 0.2462, 0.5057, 0.3367], ["Si", 0.505, 0.2532, 0.3286], ["Ge", 0.7526, 0.0026, 0.3311], ["Si", 0.5077, 0.748, 0.3322], ["Ge", 0.7444, 0.5047, 0.3338], ["Si", 0.1223, 0.125, 0.2907], ["Ge", 0.3778, 0.375, 0.2907], ["Si", 0.1223, 0.625, 0.2907], ["Ge", 0.3778, 0.875, 0.2907], ["Si", 0.6223, 0.125, 0.2907], ["Ge", 0.8778, 0.375, 0.2907], ["Si", 0.6223, 0.625, 0.2907], ["Ge", 0.8778, 0.875, 0.2907], ["Si", 0.0027, 0.0, 0.2492], ["Ge", 0.2472, 0.25, 0.2492], ["Si", 0.0027, 0.5, 0.2492], ["Ge", 0.2472, 0.75, 0.2492], ["Si", 0.5027, 0.0, 0.2492], ["Ge", 0.7472, 0.25, 0.2492], ["Si", 0.5027, 0.5, 0.2492], ["Ge", 0.7472, 0.75, 0.2492], ["Si", 0.1223, 0.375, 0.2076], ["Ge", 0.3778, 0.125, 0.2076], ["Si", 0.1223, 0.875, 0.2076], ["Ge", 0.3778, 0.625, 0.2076], ["Si", 0.6223, 0.375, 0.2076], ["Ge", 0.8778, 0.125, 0.2076], ["Si", 0.6223, 0.875, 0.2076], ["Ge", 0.8778, 0.625, 0.2076], ["Si", 0.0027, 0.25, 0.1661], ["Ge", 0.2472, 0.0, 0.1661], ["Si", 0.0027, 0.75, 0.1661], ["Ge", 0.2472, 0.5, 0.1661], ["Si", 0.5027, 0.25, 0.1661], ["Ge", 0.7472, 0.0, 0.1661], ["Si", 0.5027, 0.75, 0.1661], ["Ge", 0.7472, 0.5, 0.1661], ["Si", 0.1223, 0.125, 0.1246], ["Ge", 0.3778, 0.375, 0.1246], ["Si", 0.1223, 0.625, 0.1246], ["Ge", 0.3778, 0.875, 0.1246], ["Si", 0.6223, 0.125, 0.1246], ["Ge", 0.8778, 0.375, 0.1246], ["Si", 0.6223, 0.625, 0.1246], ["Ge", 0.8778, 0.875, 0.1246], ["Si", 0.9933, 0.0118, 0.086], ["Ge", 0.2417, 0.2526, 0.0829], ["Si", 0.0138, 0.4941, 0.0834], ["Ge", 0.2518, 0.7481, 0.0801], ["Si", 0.5012, 0.0024, 0.0835], ["Ge", 0.7485, 0.2443, 0.0807], ["Si", 0.5015, 0.5076, 0.0805], ["Ge", 0.7514, 0.7412, 0.0851], ["Si", 0.1307, 0.3778, 0.0363], ["Ge", 0.3682, 0.1265, 0.043], ["Si", 0.1122, 0.8868, 0.0484], ["Ge", 0.394, 0.6389, 0.0327], ["Si", 0.6136, 0.3704, 0.0408], ["Ge", 0.9033, 0.1436, 0.0376], ["Si", 0.6352, 0.8792, 0.0476], ["Ge", 0.8849, 0.6145, 0.0457], ["Si", 0.022, 0.2849, 0.9817], ["Ge", 0.2085, 0.0263, 0.0031], ["Si", 0.9853, 0.7699, 0.01], ["Ge", 0.2875, 0.474, 0.9931], ["Si", 0.4746, 0.2586, 0.0008], ["Ge", 0.7887, 0.9758, 0.0076], ["Si", 0.5287, 0.7895, 0.9964], ["Ge", 0.7826, 0.4581, 0.0067], ["N", 0.4688, 0.504, 0.5342], ["Si", 0.5251, 0.5791, 0.7348], ["Si", 0.6379, 0.9029, 0.5091], ["N", 0.1397, 0.4748, 0.646], ["Si", 0.6514, 0.508, 0.8045], ["O", 0.3695, 0.368, 0.4323], ["N", 0.0473, 0.416, 0.7877], ["Si", 0.8881, 0.4014, 0.7844], ["O", 0.4301, 0.0979, 0.4974], ["O", 0.1139, 0.1698, 0.5146], ["O", 0.2992, 0.7504, 0.9419], ["Si", 0.5105, 0.9643, 0.8711], ["O", 0.2521, 0.282, 0.7583], ["Si", 0.5719, 0.0296, 0.9526], ["O", 0.4932, 0.8768, 0.5094], ["Si", 0.0892, 0.6182, 0.652], ["Si", 0.8275, 0.4476, 0.5496], ["O", 0.6208, 0.1169, 0.4279], ["N", 0.0081, 0.6373, 0.8274], ["Si", 0.3576, 0.5845, 0.5462], ["O", 0.852, 0.3127, 0.8212], ["O", 0.0721, 0.3489, 0.7105], ["Si", 0.0264, 0.3687, 0.6646], ["O", 0.5544, 0.057, 0.9057], ["O", 0.6299, 0.8328, 0.6446], ["Si", 0.7257, 0.0795, 0.7338], ["Si", 0.3735, 0.2395, 0.585], ["N", 0.2292, 0.9723, 0.9517], ["O", 0.2267, 0.9699, 0.6552], ["Si", 0.3392, 0.1662, 0.7488], ["O", 0.6815, 0.2181, 0.7244], ["Si", 0.3421, 0.0637, 0.6585], ["O", 0.3436, 0.3594, 0.6114], ["O", 0.0099, 0.5285, 0.4541], ["O", 0.8853, 0.8559, 0.9894], ["O", 0.4665, 0.1919, 0.7718], ["Si", 0.112, 0.5237, 0.8158], ["Si", 0.6162, 0.9828, 0.6532], ["N", 0.0709, 0.0707, 0.8907], ["O", 0.6227, 0.874, 0.8641], ["Si", 0.3481, 0.8874, 0.9362], ["O", 0.0463, 0.1795, 0.7673], ["Si", 0.6875, 0.3597, 0.7377], ["O", 0.3069, 0.1599, 0.9181], ["O", 0.6339, 0.3789, 0.7843], ["Si", 0.1721, 0.6804, 0.9434], ["Si", 0.9812, 0.2871, 0.5939], ["O", 0.543, 0.159, 0.9732], ["Si", 0.2233, 0.768, 0.4992], ["O", 0.0126, 0.6146, 0.6943], ["Si", 0.5589, 0.1168, 0.8008], ["Si", 0.7584, 0.8262, 0.8709], ["O", 0.9092, 0.7182, 0.7578], ["O", 0.5662, 0.2942, 0.499], ["O", 0.2673, 0.7277, 0.4554], ["O", 0.0448, 0.842, 0.7005], ["O", 0.4719, 0.9961, 0.6608], ["N", 0.6512, 0.0596, 0.5241], ["O", 0.5927, 0.5301, 0.9212], ["Si", 0.1806, 0.8541, 0.6799], ["O", 0.839, 0.1506, 0.8789], ["O", 0.6993, 0.8663, 0.5532], ["O", 0.5048, 0.2021, 0.5678], ["Si", 0.5957, 0.4236, 0.8885], ["O", 0.7227, 0.3492, 0.8865], ["N", 0.6747, 0.0521, 0.6147], ["O", 0.3898, 0.9011, 0.8896], ["O", 0.9075, 0.5231, 0.8946], ["Si", 0.879, 0.6747, 0.8029], ["Si", 0.2752, 0.668, 0.7715], ["N", 0.3798, 0.3434, 0.9703], ["Si", 0.9837, 0.0504, 0.7753], ["O", 0.6205, 0.7029, 0.9715], ["O", 0.559, 0.4952, 0.459], ["O", 0.2565, 0.5495, 0.5787], ["Si", 0.7641, 0.2456, 0.8533], ["O", 0.0813, 0.7011, 0.9049], ["Si", 0.0108, 0.6076, 0.877], ["O", 0.5953, 0.6118, 0.7763], ["O", 0.7906, 0.5338, 0.5887], ["O", 0.2323, 0.1438, 0.4494], ["N", 0.4177, 0.933, 0.4357], ["O", 0.7123, 0.4638, 0.5198], ["O", 0.3221, 0.7185, 0.532], ["Si", 0.6531, 0.7144, 0.6676], ["O", 0.5615, 0.6834, 0.7019], ["O", 0.1092, 0.6752, 0.5073], ["O", 0.8662, 0.0499, 0.7454], ["O", 0.8631, 0.9194, 0.8827], ["O", 0.1434, 0.6756, 0.7508], ["O", 0.9409, 0.522, 0.5289], ["O", 0.2938, 0.0439, 0.7709], ["Si", 0.5745, 0.4416, 0.5055], ["O", 0.1518, 0.4225, 0.5034], ["N", 0.8726, 0.34, 0.9782], ["N", 0.7998, 0.5412, 0.9584], ["O", 0.6456, 0.037, 0.7723], ["Si", 0.9397, 0.0441, 0.8699], ["N", 0.1163, 0.3432, 0.5762], ["O", 0.3341, 0.1344, 0.6164], ["O", 0.494, 0.323, 0.8974], ["O", 0.2476, 0.5668, 0.8064], ["Si", 0.3935, 0.9605, 0.4861], ["N", 0.8303, 0.4014, 0.7401], ["O", 0.2658, 0.8645, 0.7196], ["O", 0.189, 0.7282, 0.6544], ["O", 0.3377, 0.1432, 0.7003], ["N", 0.0073, 0.2411, 0.6399], ["Si", 0.6918, 0.6286, 0.9373], ["O", 0.7623, 0.6327, 0.6586], ["O", 0.4789, 0.0313, 0.83], ["Si", 0.1075, 0.305, 0.754], ["Si", 0.0545, 0.5376, 0.5002], ["Si", 0.2147, 0.4288, 0.6044], ["Si", 0.0235, 0.7186, 0.7268], ["O", 0.7969, 0.7642, 0.828], ["Si", 0.1602, 0.433, 0.9124], ["Si", 0.5389, 0.1687, 0.521], ["O", 0.3837, 0.609, 0.7445], ["O", 0.2904, 0.8038, 0.7903], ["Si", 0.8615, 0.5611, 0.629], ["N", 0.4756, 0.9078, 0.9661], ["N", 0.8664, 0.3106, 0.5647], ["Si", 0.3692, 0.292, 0.9206], ["O", 0.9007, 0.4481, 0.6559], ["O", 0.1181, 0.4993, 0.8683], ["N", 0.2142, 0.5344, 0.9461], ["O", 0.0868, 0.713, 0.9806], ["O", 0.6456, 0.1915, 0.8315], ["O", 0.5881, 0.5021, 0.8472], ["O", 0.3059, 0.2624, 0.5419], ["Si", 0.1567, 0.0665, 0.4823], ["O", 0.1118, 0.1583, 0.9701], ["N", 0.0392, 0.3679, 0.9344], ["O", 0.8469, 0.3518, 0.4308], ["O", 0.58, 0.4528, 0.717], ["O", 0.9393, 0.0362, 0.8206], ["O", 0.6881, 0.999, 0.6954], ["O", 0.8899, 0.8717, 0.4243], ["O", 0.0347, 0.0166, 0.4611], ["O", 0.2711, 0.3635, 0.8939], ["Si", 0.6877, 0.0057, 0.5701], ["Si", 0.8968, 0.4382, 0.937], ["Si", 0.231, 0.9162, 0.764], ["N", 0.24, 0.933, 0.498], ["Si", 0.1679, 0.2991, 0.531], ["O", 0.8041, 0.5398, 0.8056], ["O", 0.7473, 0.7186, 0.9039], ["O", 0.0865, 0.9423, 0.7701], ["Si", 0.1711, 0.0928, 0.9246], ["O", 0.7018, 0.8398, 0.4718], ["O", 0.7094, 0.9962, 0.9617], ["O", 0.9787, 0.6471, 0.6207]]}, "structure_after_r2scan": {"lattice_angstrom": [[11.106, 0.0, 0.0], [0.0, 11.106, 0.0], [0.0, 0.0, 33.43]], "sites_fractional": [["Si", 0.9879, 0.9703, 0.4154], ["Ge", 0.2631, 0.2567, 0.4111], ["Si", 0.9433, 0.4523, 0.4171], ["Ge", 0.3131, 0.8044, 0.412], ["Si", 0.5146, 0.0214, 0.4071], ["Ge", 0.7344, 0.2335, 0.406], ["Si", 0.4762, 0.4584, 0.4193], ["Ge", 0.7505, 0.7905, 0.4198], ["Si", 0.1078, 0.3732, 0.3774], ["Ge", 0.3803, 0.1326, 0.3678], ["Si", 0.1343, 0.8756, 0.3753], ["Ge", 0.3946, 0.6255, 0.3779], ["Si", 0.6094, 0.3722, 0.3718], ["Ge", 0.8865, 0.1147, 0.3737], ["Si", 0.622, 0.8813, 0.3701], ["Ge", 0.8632, 0.6203, 0.3803], ["Si", 0.0033, 0.2481, 0.3323], ["Ge", 0.246, 0.0017, 0.3311], ["Si", 0.0019, 0.7453, 0.3358], ["Ge", 0.2452, 0.5035, 0.3363], ["Si", 0.5026, 0.2513, 0.3281], ["Ge", 0.7512, 0.0013, 0.3306], ["Si", 0.5062, 0.7465, 0.3315], ["Ge", 0.742, 0.502, 0.3335], ["Si", 0.1223, 0.125, 0.2907], ["Ge", 0.3778, 0.375, 0.2907], ["Si", 0.1223, 0.625, 0.2907], ["Ge", 0.3778, 0.875, 0.2907], ["Si", 0.6223, 0.125, 0.2907], ["Ge", 0.8778, 0.375, 0.2907], ["Si", 0.6223, 0.625, 0.2907], ["Ge", 0.8778, 0.875, 0.2907], ["Si", 0.0027, 0.0, 0.2492], ["Ge", 0.2472, 0.25, 0.2492], ["Si", 0.0027, 0.5, 0.2492], ["Ge", 0.2472, 0.75, 0.2492], ["Si", 0.5027, 0.0, 0.2492], ["Ge", 0.7472, 0.25, 0.2492], ["Si", 0.5027, 0.5, 0.2492], ["Ge", 0.7472, 0.75, 0.2492], ["Si", 0.1223, 0.375, 0.2076], ["Ge", 0.3778, 0.125, 0.2076], ["Si", 0.1223, 0.875, 0.2076], ["Ge", 0.3778, 0.625, 0.2076], ["Si", 0.6223, 0.375, 0.2076], ["Ge", 0.8778, 0.125, 0.2076], ["Si", 0.6223, 0.875, 0.2076], ["Ge", 0.8778, 0.625, 0.2076], ["Si", 0.0027, 0.25, 0.1661], ["Ge", 0.2472, 0.0, 0.1661], ["Si", 0.0027, 0.75, 0.1661], ["Ge", 0.2472, 0.5, 0.1661], ["Si", 0.5027, 0.25, 0.1661], ["Ge", 0.7472, 0.0, 0.1661], ["Si", 0.5027, 0.75, 0.1661], ["Ge", 0.7472, 0.5, 0.1661], ["Si", 0.1223, 0.125, 0.1246], ["Ge", 0.3778, 0.375, 0.1246], ["Si", 0.1223, 0.625, 0.1246], ["Ge", 0.3778, 0.875, 0.1246], ["Si", 0.6223, 0.125, 0.1246], ["Ge", 0.8778, 0.375, 0.1246], ["Si", 0.6223, 0.625, 0.1246], ["Ge", 0.8778, 0.875, 0.1246], ["Si", 0.9929, 0.0117, 0.0859], ["Ge", 0.2408, 0.2526, 0.083], ["Si", 0.0117, 0.496, 0.0832], ["Ge", 0.2517, 0.7479, 0.0805], ["Si", 0.5001, 0.0022, 0.0837], ["Ge", 0.7481, 0.2445, 0.0806], ["Si", 0.5005, 0.5081, 0.0804], ["Ge", 0.7502, 0.7428, 0.0853], ["Si", 0.1281, 0.3766, 0.0363], ["Ge", 0.3664, 0.1248, 0.0428], ["Si", 0.1098, 0.8833, 0.0489], ["Ge", 0.3905, 0.6397, 0.0319], ["Si", 0.6106, 0.369, 0.0407], ["Ge", 0.9001, 0.1411, 0.0366], ["Si", 0.6325, 0.8788, 0.047], ["Ge", 0.8824, 0.6166, 0.0452], ["Si", 0.0176, 0.2803, 0.9833], ["Ge", 0.2077, 0.0211, 0.0035], ["Si", 0.9824, 0.7713, 0.0091], ["Ge", 0.2827, 0.4733, 0.9931], ["Si", 0.4713, 0.2568, 0.0006], ["Ge", 0.7847, 0.9745, 0.0068], ["Si", 0.5261, 0.7875, 0.9963], ["Ge", 0.7786, 0.4584, 0.0072], ["N", 0.466, 0.5019, 0.5342], ["Si", 0.516, 0.5715, 0.735], ["Si", 0.6322, 0.8984, 0.5072], ["N", 0.1322, 0.4682, 0.6455], ["Si", 0.6428, 0.5054, 0.8052], ["O", 0.3638, 0.3709, 0.4311], ["N", 0.0402, 0.4091, 0.7871], ["Si", 0.8813, 0.3939, 0.7844], ["O", 0.4252, 0.0944, 0.4965], ["O", 0.1092, 0.1679, 0.5131], ["O", 0.2963, 0.7466, 0.941], ["Si", 0.5048, 0.9605, 0.871], ["O", 0.2448, 0.2747, 0.7574], ["Si", 0.5681, 0.0281, 0.9522], ["O", 0.4876, 0.8722, 0.5078], ["Si", 0.0805, 0.6112, 0.652], ["Si", 0.823, 0.4405, 0.5489], ["O", 0.6189, 0.1131, 0.4262], ["N", 0.0012, 0.6296, 0.8271], ["Si", 0.3525, 0.58, 0.5458], ["O", 0.8466, 0.3047, 0.8208], ["O", 0.0639, 0.3412, 0.71], ["Si", 0.0191, 0.3607, 0.6641], ["O", 0.5492, 0.054, 0.905], ["O", 0.6249, 0.8275, 0.6462], ["Si", 0.7185, 0.0739, 0.7341], ["Si", 0.3672, 0.2346, 0.5846], ["N", 0.2257, 0.9684, 0.9517], ["O", 0.2213, 0.9622, 0.6546], ["Si", 0.3324, 0.1592, 0.7481], ["O", 0.6746, 0.2131, 0.7259], ["Si", 0.3358, 0.0573, 0.6577], ["O", 0.3381, 0.3544, 0.6112], ["O", 0.0025, 0.5246, 0.4543], ["O", 0.8829, 0.8569, 0.9879], ["O", 0.4594, 0.1855, 0.7711], ["Si", 0.1045, 0.5156, 0.8161], ["Si", 0.6114, 0.9778, 0.6527], ["N", 0.0639, 0.0669, 0.8918], ["O", 0.6176, 0.8712, 0.8631], ["Si", 0.3443, 0.8838, 0.9361], ["O", 0.0379, 0.1737, 0.7669], ["Si", 0.6789, 0.3547, 0.7389], ["O", 0.2992, 0.1582, 0.9179], ["O", 0.6264, 0.3755, 0.7854], ["Si", 0.1684, 0.6784, 0.9427], ["Si", 0.9756, 0.2818, 0.593], ["O", 0.5385, 0.1588, 0.9719], ["Si", 0.2184, 0.7644, 0.4985], ["O", 0.0047, 0.6081, 0.6942], ["Si", 0.5513, 0.1096, 0.8002], ["Si", 0.7522, 0.8217, 0.8707], ["O", 0.9017, 0.7113, 0.7577], ["O", 0.5595, 0.2911, 0.4987], ["O", 0.2665, 0.7231, 0.4552], ["O", 0.037, 0.8354, 0.7001], ["O", 0.4664, 0.9914, 0.6591], ["N", 0.6438, 0.0547, 0.5233], ["O", 0.5901, 0.5233, 0.9218], ["Si", 0.1728, 0.8475, 0.6796], ["O", 0.8314, 0.1445, 0.8786], ["O", 0.6938, 0.8603, 0.5511], ["O", 0.4984, 0.1969, 0.5675], ["Si", 0.5889, 0.4194, 0.8883], ["O", 0.7147, 0.345, 0.8841], ["N", 0.6728, 0.0433, 0.6138], ["O", 0.3847, 0.8971, 0.8893], ["O", 0.9049, 0.52, 0.8954], ["Si", 0.872, 0.6693, 0.8031], ["Si", 0.2665, 0.6608, 0.7716], ["N", 0.3755, 0.3415, 0.9702], ["Si", 0.9763, 0.0446, 0.7759], ["O", 0.6154, 0.7009, 0.9706], ["O", 0.5546, 0.4919, 0.4586], ["O", 0.2515, 0.5435, 0.5782], ["Si", 0.757, 0.239, 0.8528], ["O", 0.0808, 0.6981, 0.9032], ["Si", 0.0073, 0.6032, 0.8769], ["O", 0.5869, 0.6073, 0.776], ["O", 0.7844, 0.5244, 0.5882], ["O", 0.2304, 0.1435, 0.4484], ["N", 0.413, 0.9309, 0.4345], ["O", 0.7088, 0.4588, 0.5187], ["O", 0.3157, 0.714, 0.5318], ["Si", 0.6442, 0.706, 0.6673], ["O", 0.5523, 0.6719, 0.7008], ["O", 0.1035, 0.6722, 0.5062], ["O", 0.8579, 0.0429, 0.7464], ["O", 0.8572, 0.9138, 0.8831], ["O", 0.1355, 0.6689, 0.7505], ["O", 0.9374, 0.5166, 0.5293], ["O", 0.2868, 0.0369, 0.77], ["Si", 0.5703, 0.4385, 0.505], ["O", 0.1481, 0.4199, 0.5028], ["N", 0.8699, 0.3408, 0.9791], ["N", 0.7974, 0.5409, 0.9587], ["O", 0.6356, 0.0281, 0.7714], ["Si", 0.9333, 0.0388, 0.8707], ["N", 0.1109, 0.338, 0.5755], ["O", 0.3261, 0.1291, 0.6158], ["O", 0.4884, 0.3178, 0.8971], ["O", 0.2396, 0.5588, 0.8061], ["Si", 0.3886, 0.9572, 0.4847], ["N", 0.8218, 0.3971, 0.7404], ["O", 0.2573, 0.8577, 0.7193], ["O", 0.1805, 0.7216, 0.6539], ["O", 0.3313, 0.1361, 0.6997], ["N", 0.0014, 0.2351, 0.6387], ["Si", 0.6876, 0.6241, 0.9373], ["O", 0.7517, 0.624, 0.6571], ["O", 0.4713, 0.0259, 0.8296], ["Si", 0.1005, 0.2983, 0.7536], ["Si", 0.0492, 0.5339, 0.4999], ["Si", 0.2087, 0.4233, 0.6041], ["Si", 0.0158, 0.7122, 0.7267], ["O", 0.7926, 0.7625, 0.8275], ["Si", 0.156, 0.4283, 0.9129], ["Si", 0.5326, 0.1652, 0.5206], ["O", 0.3745, 0.6022, 0.7442], ["O", 0.2816, 0.797, 0.7901], ["Si", 0.8533, 0.5529, 0.6287], ["N", 0.4726, 0.9052, 0.9655], ["N", 0.8616, 0.3025, 0.5633], ["Si", 0.364, 0.289, 0.921], ["O", 0.8939, 0.4409, 0.6559], ["O", 0.1121, 0.492, 0.8681], ["N", 0.2074, 0.5322, 0.9459], ["O", 0.0824, 0.7157, 0.9789], ["O", 0.6408, 0.1841, 0.8298], ["O", 0.577, 0.5005, 0.8475], ["O", 0.3008, 0.2588, 0.5414], ["Si", 0.1535, 0.0653, 0.4807], ["O", 0.1097, 0.1543, 0.9708], ["N", 0.0364, 0.361, 0.9349], ["O", 0.8433, 0.3502, 0.4287], ["O", 0.5705, 0.4443, 0.7177], ["O", 0.9352, 0.0306, 0.8214], ["O", 0.6824, 0.9978, 0.6948], ["O", 0.8892, 0.8686, 0.4239], ["O", 0.0315, 0.0181, 0.459], ["O", 0.2689, 0.3632, 0.894], ["Si", 0.6791, 0.9978, 0.569], ["Si", 0.8967, 0.4376, 0.9383], ["Si", 0.2232, 0.9093, 0.7638], ["N", 0.2351, 0.9299, 0.4964], ["Si", 0.1632, 0.296, 0.5302], ["O", 0.7948, 0.5364, 0.8061], ["O", 0.7394, 0.7117, 0.9024], ["O", 0.0788, 0.9368, 0.7696], ["Si", 0.1652, 0.0894, 0.9256], ["O", 0.6955, 0.8369, 0.4694], ["O", 0.7063, 0.9965, 0.9606], ["O", 0.9699, 0.6401, 0.6207]]}, "definitions": "The barrier for holes is the channel's valence edge less the insulator's, and that for electrons is the insulator's conduction edge less the channel's. By our own rule, the glass's valence edge passes over one filled level for every 20 anions, which in oxides usually puts it 0.2 to 0.7 eV under the highest, and with nitrogen can put it further. Its conduction edge passes over up to as many empty levels that are spread over fewer than ten atoms.", "notes_on_the_results": {"why_null": "Most of this design's stacks have no gap, so charge can cross their interfaces and pin the line-up. The mean barriers are left null, as are those of each stack with no gap."}, "run_times": ["r²SCAN and HSE06 on the channel's crystal in our DFT code (8 atoms): 40 s on 16 vCPUs (AMD EPYC).", "melt, quench and vibrations of the glass with PET-MAD, 6 runs (121 atoms): 1,526 to 1,768 s each on 4 vCPUs (Intel Xeon).", "r²SCAN relaxation of the glass in our DFT code, 6 runs (121 atoms): 119 to 493 s each on 16 vCPUs (AMD EPYC, Intel Xeon).", "levels of the glass in our DFT code, once with HSE06 and twice with dielectric-dependent PBE0, 6 runs (121 atoms): 172 to 542 s each on 16 vCPUs (AMD EPYC, Intel Xeon).", "melt and quench of the insulator on the channel with PET-MAD, 10 runs (241 atoms): 733 to 1,378 s each on 16 vCPUs (AMD EPYC, Intel Xeon).", "r²SCAN relaxation of the stack in our DFT code, 10 runs (241 atoms): 123 to 526 s each on 16 vCPUs (AMD EPYC, Intel Xeon)."]}